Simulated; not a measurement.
{"formula": "Zn2SnO4", "space_group": "P4_122", "property": "a dopant's or impurity's charge states, levels and formation energy", "of": {"defect": "Sc on Zn's site", "site": ["Zn", "4a", 0, 0.225, 0]}, "series": ["Guests on Zn's site in Zn2SnO4 (P4_122)", "Sc on Zn's site in different crystals"], "results": {"r²SCAN": {"method": {"name": "r²SCAN supercell at one k-point, searched from several starting structures in PBEsol, corrected for its size, and set against HSE06's band edges, with the energies of the states that are stable or nearly so from a larger supercell of 280 atoms", "program": "VASP 6.6.1 for the supercells and the alignment of the band edges, and our DFT code for the host's permittivities, gap in HSE06 and competing phases, with our own scripts for the search, the relaxations and the size correction", "known_error": "As it's run here, 16 levels of single donors were 0.12 eV from measured ones on average, or 39% of their mean depth. It gave no value for 4 more, which may be the harder ones. The tests of the method as it's run here weren't blind: the calculation, and our rules for which values count, were refined after results on those cases had been seen, though nothing was fitted to them. With earlier builds and no larger supercell, a blind test missed our pass mark on 20 donors, whose depths were 0.15 eV from measured ones on average (75% of the mean depth). Formation energies were checked only for 8 interstitial 3d metals in Si, and were 0.43 eV (16%) from measured ones on average, and mostly too low.", "formation_energies": "They are VASP's, all lowered by 0.09 eV, which is our DFT code's difference from it on single points at a charge of +1, each with its own elements. That is because VASP's PAW files here are lighter."}, "values": {"host_band_gap_in_HSE06_eV": 3.27, "stable_charges": [1, 0], "further_charges_may_be_stable": true, "transition_levels": [{"charges": "+1/0", "rests_on": "a hydrogen-like model with r²SCAN's band mass", "above_valence_band_eV": 3.24, "below_conduction_band_eV": 0.03, "kind": "shallow donor"}], "formation_energy_with_fermi_level_at_valence_band_top_eV": {"+1": -2.65, "0": 0.59}, "formation_energy_with_fermi_level_in_mid_gap_eV": -1.02, "growth_for_these_energies": {"favours_the_defect": "most", "chemical_potentials_from_elements_at_0_K_eV": {"Sc": -5.45, "Zn": -0.48}, "in_equilibrium_with": ["the phases into which the crystal would decompose, in its place", "elemental Sn", "solid ZnO from the Materials Project", "solid SnO₂ from the Materials Project", "solid Sc₂O₃ from the Materials Project"]}}, "bader_charges": {"method": "Bader's partition of r²SCAN's density in our DFT code, on VASP's structures and spins, in units of e. They are usually much smaller than formal charges.", "by_the_cell's_charge": {"+1": {"guest": 2.1, "atom_that_it_replaces": 1.35, "nearest_neighbours": [{"element": "O", "count": 6, "mean_charge": -1.33, "in_the_perfect_crystal": -1.31}]}}}, "second_code": {"method": "Our DFT code repeated the stable states in r²SCAN as single points on VASP's structures and spins, with its own PAW files and its own energies of the elements. It then searched each for a lower electronic state, with the spin free and the atoms held. The structures, the band edges, any change in a larger supercell and any hydrogen-like estimate are taken from the first calculation, so those aren't checked.", "formation_energy_from_the_elements_in_mid_gap": {"VASP_eV": -5.9, "dft_eV": -5.99, "difference_as_percent": -1.5}, "search_by_charge": {"+1": "It found no state more than 0.05 eV lower."}}}, "HSE06": {"method": {"name": "HSE06 supercell at one k-point, with the atoms relaxed from where r²SCAN left them after a search in PBEsol, and corrected for its size, with r²SCAN's changes of energy in a larger supercell of 280 atoms", "program": "Our DFT code, after the semilocal runs in VASP 6.6.1, with our own scripts for the search, the relaxations and the size correction", "known_error": "As it's run here, 19 levels of single donors were 0.10 eV from measured ones on average, or 32% of their mean depth. It gave no value for 1 more, which may be the harder ones. The tests of the method as it's run here weren't blind: the calculation, and our rules for which values count, were refined after results on those cases had been seen, though nothing was fitted to them. With an earlier build of VASP, no larger supercell and the atoms held, a blind test missed our pass mark on 20 donors, whose depths were 0.13 eV from measured ones on average (59% of the mean depth)."}, "values": {"host_band_gap_eV": 3.31, "stable_charges": [1, 0], "further_charges_may_be_stable": true, "transition_levels": [{"charges": "+1/0", "rests_on": "a hydrogen-like model with r²SCAN's band mass", "above_valence_band_eV": 3.28, "below_conduction_band_eV": 0.03, "kind": "shallow donor"}]}}, "DD-RSH-CAM": {"method": {"name": "DD-RSH-CAM supercell at one k-point, with the atoms relaxed from where r²SCAN left them after a search in PBEsol, and corrected for its size, with r²SCAN's changes of energy in a larger supercell of 280 atoms", "program": "Our DFT code, after the semilocal runs in VASP 6.6.1, with our own scripts for the search, the relaxations and the size correction", "known_error": "As it's run here, 20 levels of single donors were 0.15 eV from measured ones on average, or 50% of their mean depth, and mostly too deep. The tests of the method as it's run here weren't blind: the calculation, and our rules for which values count, were refined after results on those cases had been seen, though nothing was fitted to them. With an earlier build of VASP, no larger supercell and the atoms held, a blind test missed our pass mark on 17 donors, whose depths were 0.19 eV from measured ones on average (79% of the mean depth)."}, "values": {"host_band_gap_eV": 4.78, "stable_charges": [1, 0], "further_charges_may_be_stable": true, "transition_levels": [{"charges": "+1/0", "rests_on": "a hydrogen-like model with r²SCAN's band mass", "above_valence_band_eV": 4.75, "below_conduction_band_eV": 0.03, "kind": "shallow donor"}]}}}, "agreement": "The functionals r²SCAN, HSE06 and DD-RSH-CAM agree that this defect can turn positive (a donor level), and that it is stable at a charge of +1 and 0. A level counts here however deep it is, and needn't dope the crystal. Further charges may be stable in each. The one level that can be compared is (+1/0): r²SCAN, HSE06 and DD-RSH-CAM make it shallow by the same hydrogen-like model, and differ by under 1% of the gap. These results aren't independent: the hybrids start from r²SCAN's structures and spins, or from each other's, and try no other charge, and r²SCAN takes HSE06's band edges.", "formation_energy_from_the_elements_in_mid_gap": {"about": "The guest comes from its element at 0 K, and any atom that it replaces returns to its own, so no compound limits their chemical potentials. The Fermi level is in the middle of HSE06's gap, and each method has its own lowest charge there. The elements have r²SCAN's structures and magnetic orders in each method, but for weak moments and moves worth under 0.05 eV, and any change that r²SCAN found in a larger supercell is added in each. Unless it's noted otherwise, the r²SCAN and rev-vdW-DF2 values are VASP's, shifted by our DFT code's difference from it on single points in r²SCAN. The HSE06 value comes from the same code and supercells as its levels, with no dispersion forces. The rev-vdW-DF2 value comes from single points in VASP on r²SCAN's structures and spins, at each charge within 0.5 eV of the lowest in r²SCAN. HSE06's and rev-vdW-DF2's formation energies haven't been checked against measurements. HSE06's value rests on elemental Sc, and a hybrid is poorly suited to a metal with partly filled d bands.", "r²SCAN": {"program": "VASP, shifted towards our DFT code", "charge": 1, "energy_eV": -5.99}, "HSE06": {"program": "our DFT code", "charge": 1, "energy_eV": -6.07, "by_charge_with_fermi_level_at_valence_band_top_eV": {"+1": -7.72}}, "rev-vdW-DF2": {"program": "VASP, shifted towards our DFT code", "charge": 1, "energy_eV": -5.85}, "agreement": {"on_the_sign": "they agree", "spread_eV": 0.22, "spread_as_percent_of_the_mean_size": 4}}, "explaining_quantities": {"about": "These are for the first supercell, and the charges that came out stable, except those whose energy is only an estimate. Each functional relaxes from the last one's structure, and stops once it's predicted to gain under 8 meV more (16 in r²SCAN, after its first step), so distances may be a few hundredths of an Å off its own minimum, or still the last one's. One k-point can split bonds that should be equal, by as much as 6% for a soft centre in a narrow gap, and so a splitting of that size doesn't show a real distortion. A guest's move off its site may be false too. Orbitals are Kohn–Sham ones at the supercell's one k-point, which misses the band edges, and count from that functional's own valence-band top with no correction for the cell's charge, so they aren't transition levels. The nearest atoms needn't all be bonded.", "host_band_edges_on_r²SCAN's_structure_with_the_mean_potentials_aligned": {"r²SCAN": {"valence_band_top_eV": 0.0, "conduction_band_bottom_eV": 2.01}, "HSE06": {"valence_band_top_eV": -0.96, "conduction_band_bottom_eV": 2.31}}, "host_static_permittivity_in_r²SCAN_principal_values": [10.9, 10.9, 10.9], "r²SCAN": {"moments_and_shares": "within VASP's atomic spheres", "nearest_atoms_of_the_replaced_atom_Å": {"O": [2.05, 2.05, 2.11, 2.11, 2.22, 2.22]}, "by_charge": {"+1": {"nearest_atoms_Å": {"O": [2.05, 2.05, 2.11, 2.11, 2.19, 2.19]}, "guest_off_its_site_Å": 0.0, "largest_move_of_a_host_atom_Å": 0.08, "the_cell's_moment_μB": 0, "highest_filled_orbital": {"eV": -0.08, "percent_on_the_guest": 0}, "lowest_empty_orbital": {"eV": 2.69, "percent_on_the_guest": 0}}}}, "HSE06": {"moments_and_shares": "Hirshfeld's and Voronoi's, in our DFT code", "nearest_atoms_of_the_replaced_atom_Å": {"O": [2.05, 2.05, 2.11, 2.11, 2.22, 2.22]}, "by_charge": {"+1": {"nearest_atoms_Å": {"O": [2.04, 2.04, 2.09, 2.09, 2.18, 2.18]}, "guest_off_its_site_Å": 0.01, "largest_move_of_a_host_atom_Å": 0.07, "the_cell's_moment_μB": 0, "highest_filled_orbital": {"eV": -0.06, "percent_on_the_guest": 0}, "lowest_empty_orbital": {"eV": 3.99, "percent_on_the_guest": 0}}}}, "DD-RSH-CAM": {"moments_and_shares": "Hirshfeld's and Voronoi's, in our DFT code", "nearest_atoms_of_the_replaced_atom_Å": {"O": [2.05, 2.05, 2.12, 2.12, 2.22, 2.22]}, "by_charge": {"+1": {"nearest_atoms_Å": {"O": [2.04, 2.04, 2.1, 2.1, 2.17, 2.17]}, "guest_off_its_site_Å": 0.0, "largest_move_of_a_host_atom_Å": 0.07, "the_cell's_moment_μB": 0, "highest_filled_orbital": {"eV": -0.05, "percent_on_the_guest": 0}, "lowest_empty_orbital": {"eV": 5.49, "percent_on_the_guest": 0}}}}}, "structure": {"host": {"relaxed_in": "r²SCAN", "relaxed_by": "our DFT code", "cell": {"a": 6.133, "c": 8.615}, "sites": [["Zn", "4a", 0, 0.225, 0], ["Zn", "4c", 0.2538, 0.2538, 0.375], ["Sn", "4b", 0.5, 0.2339, 0], ["O", "8d", 0.0103, 0.2554, 0.7561], ["O", "8d", 0.2574, 0.4776, 0.9901]], "starting_structure": "a calculated one from the Alexandria database"}, "defect_in_r²SCAN": {"supercell_vectors_Å": [[6.133, 6.133, -8.615], [6.133, -6.133, -8.615], [-6.133, 6.133, -8.615]], "the_16_nearest_atoms_from_the_guest_by_charge_Å": {"+1": [["O", 1.58, -1.31, -0.03], ["O", -1.58, -1.31, 0.03], ["O", 0.06, 0.2, -2.1], ["O", -0.07, 0.2, 2.1], ["O", 1.56, 1.54, -0.09], ["O", -1.56, 1.53, 0.09], ["Zn", 1.43, -1.37, -2.21], ["Zn", -1.43, -1.37, 2.21], ["Sn", 3.11, 0.07, -0.01], ["Sn", -3.12, 0.07, 0.01], ["Sn", 1.46, 1.71, -2.18], ["Sn", -1.46, 1.71, 2.18], ["Zn", -1.57, -2.97, -1.1], ["Zn", 1.57, -2.97, 1.1], ["O", -2.93, 0.2, 2.07], ["O", 2.93, 0.2, -2.07]]}}}, "notes": {"on all the methods": ["Charges from +1 to −1 were calculated, in a supercell of 112 atoms whose images lie 12.2 Å apart. There, at one mean-value k-point, away from Γ, VASP relaxed 26 defect structures with PBEsol, and then, with r²SCAN, the best at each charge that the defect held. A relaxation stops, often at its first step in the second functional, once it is predicted to gain under 4 meV more in the first or 8 meV in the second (16 after its first step), and that gain is counted. One that runs out of steps may have up to 50 meV left. The size correction (after Kumagai and Oba) uses a static permittivity of 10.9. Of the structures in PBEsol, 4 began from random distortions on the reported site, at a charge of +1. Where PBEsol left other forms near the best there, the lowest few were relaxed in r²SCAN too. That stage found no clearly lower state that is counted. Each of two sites of Zn had its own search through the charges. The numbers here are for the site Zn1, on which the defect costs least in r²SCAN, to within 0.05 eV, at a charge of +1.", "The levels on the other site are only for information, and are from r²SCAN's energies in the first supercell, counted from HSE06's valence-band top. On Zn2 it costs 0.34 eV more in mid-gap, and has (+1/0) shallow, about 0.028 eV from the conduction-band bottom by a hydrogen-like model.", "Only the nearest neighbours are listed, so longer bonds may be left out.", "An element's sites are numbered in the order in which the structure lists them.", "Every value leaves out spin–orbit coupling, which in r²SCAN hardly changes the host's gap.", "The host was relaxed with its symmetry kept. On a coarser k-mesh that both codes took, VASP's gap with the supercell's PAW files differs from our DFT code's in HSE06 by −0.052 eV (−1.6%), and in DD-RSH-CAM by −0.070 eV (−1.5%). The conduction-band bottom is set by our DFT code's gap, so depths below it from VASP's cells would change by as much against VASP's own.", "DD-RSH-CAM's share of exact exchange comes from the electronic permittivity in r²SCAN, and wasn't made self-consistent. Fitted to the screening in the random-phase approximation on r²SCAN's bands, its inverse range is 1.46 Å⁻¹.", "The search can still miss a lower structure. In 91 settled defects of a random sample, twelve further random starting structures at each charge that they held lowered the least energy at some Fermi level by over 0.1 eV in 11, in r²SCAN's first supercell. The median of those falls was 0.4 eV (17% of the gap), and the largest 1.9 eV. Counting unstable charges too, 27 of 424 states fell by over 0.1 eV. This record's values include no such further random structures.", "To scale any error here, 0.1 eV is 3.1% of this crystal's gap in HSE06. The tests and other runs of ours that the methods' notes cite mostly used earlier builds of the programs."], "on r²SCAN": ["Aligned by the mean electrostatic potential, HSE06's valence-band top lies 0.96 eV below r²SCAN's, and its conduction-band bottom 0.30 eV above r²SCAN's, whose gap is 2.01 eV with the supercell's settings. Unless it is said below, a deep level stays put while those edges move, so its depth changes by that edge's shift.", "With r²SCAN, VASP also relaxed the states that are stable or nearly so in a larger supercell, of 280 atoms whose images lie 16.2 Å apart, and corrected them likewise. That changed their energies by −0.01 eV at +1. The results include those changes, while the structures are the first cell's. Any other charge takes the change of the nearest one that was repeated. Counting from the valence-band top, the first cell alone gave (+1/0) shallow, about 0.028 eV from the conduction-band bottom by a hydrogen-like model.", "The level (+1/0) is shallow: no deeper state of its electron was found by a search that began in PBEsol, and a hydrogen-like model with a calculated band mass of 0.25 free-electron masses binds it by roughly 0.028 eV.", "At a charge of +1, it has 6 O at 2.05 to 2.19 Å, where Zn had 6 O at 2.05 to 2.21 Å.", "These energies put the crystal 7 meV per atom above its competing phases of other formulas, which is within the functional's error, so it is taken as level with them, which narrows the chemical potentials' range or fixes them.", "Where Sc has a partly filled d or f shell, its levels are less sure, since r²SCAN misplaces such a shell. At a charge of −1 the extra electrons spread widely from each of the search's usual starting structures that settled in PBEsol, whose conduction band lies too low. So four distorted starting structures were relaxed again at a k-point where that band lies 0.85 eV higher. None gave a settled structure with those electrons localised in the gap. A DX centre isn't ruled out.", "O₂ is taken as no richer than at 1000 K and 1 bar, and all else is at 0 K. With the Fermi level less than 2.65 eV above the valence-band top its energy is below zero, so it would form until it had pushed the Fermi level back.", "HSE06 often makes so wide a gap too narrow, by a few tenths of an eV or, in the widest, by over 2 eV, so levels may lie further from one edge or both than is given, and one just inside the true gap may be missed. The edges' error also passes into the formation energies of charged states, and of those with a shallow or localised carrier.", "The chemical potentials rest on energies at 0 K in r²SCAN, by our DFT code, of the elements, the host and any competing phases, each relaxed within its symmetry and searched for lower magnetic states in small cells. Those phases were picked from lists of known and predicted crystals by earlier calculations and learned potentials' estimates, so one may have been missed. Unmeasured cells that seem to be only the host with a little of the guest weren't counted."], "on HSE06": ["Our DFT code then relaxed the perfect cell and two of the defect's structures in HSE06, on the same lattice. The perfect cell's atoms moved by up to 0.02 Å, which gained 0.13 eV, and the defect's structures were given the same moves beforehand. The valence-band top and the gap of 3.31 eV are HSE06's by our DFT code for the crystal's own cell, whose atoms were relaxed likewise, but on a k-mesh and with its symmetry kept. That widened the gap by 0.04 eV.", "At each structure's end our DFT code searched for a lower electronic state, with the net spin free. The atoms were held in that search, so it can miss a state that is lower only once they have moved. For the states that count it found none more than 0.03 eV lower.", "With r²SCAN, VASP also relaxed the states that are stable or nearly so in a larger supercell, of 280 atoms whose images lie 16.2 Å apart, and corrected them likewise. That changed their energies by −0.01 eV at +1. HSE06 wasn't run in that cell, and its energies at those charges are given the same changes. Any other charge takes the change of the nearest one that was repeated.", "As the Fermi level rises through the gap, the defect's charge goes from +1 to 0. (+1/0) is shallow: no deeper state of its electron was found, and a hydrogen-like model with a calculated band mass of 0.25 free-electron masses binds it by roughly 0.028 eV. No negative state was found to be stable in the gap.", "Counting from the valence-band top, the study from r²SCAN's energies, in HSE06's gap of 3.27 eV on r²SCAN's structure, has (+1/0) shallow, about 0.028 eV from the conduction-band bottom by a hydrogen-like model.", "At a charge of +1, it has 6 O at 2.04 to 2.18 Å, where Zn had 6 O at 2.05 to 2.21 Å.", "In HSE06 some of the charge is in a band at a charge of 0, so that state is left out.", "The defect's own relaxation in HSE06 gained 0.03 eV at +1.", "Where Sc has a partly filled d or f shell, its levels are less sure, since its starting structures and spins come from semilocal functionals, and a hybrid too can misplace such a shell. At a charge of −1 the extra electrons spread widely from each of the search's usual starting structures that settled in PBEsol, whose conduction band lies too low. So four distorted starting structures were relaxed again at a k-point where that band lies 0.85 eV higher. None gave a settled structure with those electrons localised in the gap. A DX centre isn't ruled out.", "These further numbers aren't settled. A state at a charge of 0 isn't counted, since some of the charge is in a band. If it is counted, then by HSE06's own states, at +1 and 0, (+1/0) lies 0.46 eV inside the conduction band. The energy of so spread an electron depends on the cell. At its one k-point, the perfect crystal's lowest empty level lies 0.71 eV above the conduction-band bottom, and the electron gains up to 0.10 eV by exchange with itself.", "A shallow level's depth isn't the hybrid's own, since the model takes the mass and permittivity that the study in r²SCAN used. HSE06 often makes so wide a gap too narrow, by a few tenths of an eV or, in the widest, by over 2 eV, so levels may lie further from one edge or both than is given, and one just inside the true gap may be missed."], "on DD-RSH-CAM": ["Our DFT code then relaxed the perfect cell and two of the defect's structures in DD-RSH-CAM, on the same lattice. The perfect cell's atoms moved by up to 0.04 Å, which gained 0.55 eV, and the defect's structures were given the same moves beforehand. The valence-band top and the gap of 4.78 eV are DD-RSH-CAM's by our DFT code for the crystal's own cell, whose atoms were relaxed likewise, but on a k-mesh and with its symmetry kept. That widened the gap by 0.08 eV. DD-RSH-CAM's share of exact exchange falls from 100% at short range to 24% at long range, which is the inverse of the crystal's electronic permittivity, and is half way between at 0.3 Å.", "At each structure's end our DFT code searched for a lower electronic state, with the net spin free. The atoms were held in that search, so it can miss a state that is lower only once they have moved. For the states that count it found none more than 0.03 eV lower.", "With r²SCAN, VASP also relaxed the states that are stable or nearly so in a larger supercell, of 280 atoms whose images lie 16.2 Å apart, and corrected them likewise. That changed their energies by −0.01 eV at +1. DD-RSH-CAM wasn't run in that cell, and its energies at those charges are given the same changes. Any other charge takes the change of the nearest one that was repeated.", "As the Fermi level rises through the gap, the defect's charge goes from +1 to 0. (+1/0) is shallow: no deeper state of its electron was found, and a hydrogen-like model with a calculated band mass of 0.25 free-electron masses binds it by roughly 0.028 eV. No negative state was found to be stable in the gap.", "Counting from the valence-band top, the study from r²SCAN's energies, in HSE06's gap of 3.3 eV, has (+1/0) shallow, about 0.028 eV from the conduction-band bottom by a hydrogen-like model.", "At a charge of +1, it has 6 O at 2.04 to 2.17 Å, where Zn had 6 O at 2.05 to 2.21 Å.", "In DD-RSH-CAM some of the charge is in a band at a charge of 0, so that state is left out.", "The defect's own relaxation in DD-RSH-CAM gained 0.03 eV at +1.", "Where Sc has a partly filled d or f shell, its levels are less sure, since its starting structures and spins come from semilocal functionals, and a hybrid too can misplace such a shell. At a charge of −1 the extra electrons spread widely from each of the search's usual starting structures that settled in PBEsol, whose conduction band lies too low. So four distorted starting structures were relaxed again at a k-point where that band lies 0.85 eV higher. None gave a settled structure with those electrons localised in the gap. A DX centre isn't ruled out.", "These further numbers aren't settled. A state at a charge of 0 isn't counted, since some of the charge is in a band. If it is counted, then by DD-RSH-CAM's own states, at +1 and 0, (+1/0) lies 0.18 eV inside the conduction band. The energy of so spread an electron depends on the cell. At its one k-point, the perfect crystal's lowest empty level lies 0.74 eV above the conduction-band bottom, and the electron gains up to 0.40 eV by exchange with itself.", "A shallow level's depth isn't the hybrid's own, since the model takes the mass and permittivity that the study in r²SCAN used. In our tests on oxides of Zn, Cd or main-group metals, DD-RSH-CAM's gap was usually wider than the measured one, in nine of them by 0.7 eV on average. So this gap may be too wide, and levels may lie nearer one edge or both than is given."]}, "run_times": ["HSE06 single point, with a search for lower states, in our DFT code (112 atoms): 18 s on one H100.", "HSE06 relaxation, with a search for lower states, in our DFT code (112 atoms): 21 s on one H200.", "HSE06 band edges of the host in our DFT code (28 atoms): 30 s on 16 vCPUs (AMD EPYC).", "HSE06 relaxation of the host's own cell in our DFT code (28 atoms): 87 s on 8 vCPUs (AMD EPYC).", "HSE06 band edges of the host in our DFT code (28 atoms): 61 s on 8 vCPUs (AMD EPYC).", "HSE06 relaxation, with a search for lower states, in our DFT code, 2 runs (112 atoms): 827 to 1,357 s each on 16 vCPUs (Intel Xeon).", "DD-RSH-CAM single point, with a search for lower states, in our DFT code (112 atoms): 419 s on 16 vCPUs (AMD EPYC).", "DD-RSH-CAM relaxation, with a search for lower states, in our DFT code, 3 runs (112 atoms): 544 to 1,865 s each on 16 vCPUs (AMD EPYC, Intel Xeon).", "DD-RSH-CAM band edges of the host in our DFT code (28 atoms): 41 s on 16 vCPUs (AMD EPYC).", "DD-RSH-CAM relaxation of the host's own cell in our DFT code (28 atoms): 169 s on 8 vCPUs (Intel Xeon).", "DD-RSH-CAM band edges of the host in our DFT code (28 atoms): 123 s on 8 vCPUs (AMD EPYC).", "HSE06 single point of a reference in our DFT code, 2 runs (2 atoms): 28 to 34 s each on 8 vCPUs (AMD EPYC).", "r²SCAN single point, with a search for lower states, in our DFT code, 2 runs (112 atoms): 54 to 63 s each on 16 vCPUs (AMD EPYC, Intel Xeon).", "r²SCAN single point of a reference in our DFT code, 2 runs (2 atoms): 6 to 11 s each on 8 vCPUs (AMD EPYC)."]}